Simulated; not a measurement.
{"material": "amorphous Al₀.₉Si₀.₁O₁.₃₃N₀.₁₅ on 4H-SiC", "family": "amorphous insulators on GaN and silicon carbide", "design": {"channel": "4H-SiC", "host": "Al", "guest": "Si", "share": 0.1, "nitrogen": 0.1}, "what": "one periodic stack of amorphous Al₀.₉Si₀.₁O₁.₃₃N₀.₁₅ and 4H-SiC(0001), with two interfaces", "formula": "Al42C120H24N8O73Si125", "method": "Quenched from the melt with the learned potential PET-MAD, and partly relaxed in r²SCAN with the channel's inner planes held. The barriers use this stack's line-up, HSE06 edges for the channel, and dielectric-dependent PBE0 edges for the vibrating glass. The channel is two mirrored halves, whose backs are capped with hydrogen and face each other across a gap.", "check_against_measurements": {"summary": "Barriers for holes were compared with 18 photoemission values from three groups, mostly of simple oxides on GaN. A change of insulator within one group's values was 0.63 eV off, against 1.03 eV for predicting no change, but among the metal oxides alone it was hardly better than predicting no change. Barriers for electrons failed the same check (1.6 eV off, no better than no change), and oxynitrides, the interface's own dipole and the other properties are unchecked.", "properties": {"barrier for holes": {"bar": "missed, with an error in a change of 0.63 eV, where 0.5 was allowed and predicting no change gives 1.03", "least_change_taken_as_resolved": "0.65 eV"}}, "failed": {"barrier for electrons": "an error in a change of 1.63 eV, against a bar of 0.50 and 1.60 for predicting no change"}}, "caveats": ["The hybrid's gaps of these glasses can miss those of real films by about 2 eV either way. Silica's is 9.9 eV against a measured 8.9 (Afanas'ev and Stesmans, 2000), and MgO's barriers on GaN are 2.3 eV for holes and 0.1 for electrons, against a measured 1.2 and 2.8 (Supardan and colleagues, 2019)."], "caution": "Some of these results are doubtful; see the notes after them.", "against_photoemission": "This very pair wasn't compared. In the check's Al₂O₃ on 4H-SiC, the insulator's conduction edge over the channel's valence edge is 0.82 eV below one group's measured value, and the barrier for holes is 0.71 eV above one group's measured value. Nitrogen moves the valence edge, and this design may miss by another amount.", "quench_ps": 13.8, "barriers_ev": {"electrons": 1.262, "holes": 2.185}, "r2scan_gap_at_one_k_point_ev": 2.408, "largest_force_left_ev_angstrom": 0.094, "structure_from_learned_potential": {"lattice_angstrom": [[9.228, 5.328, 0.0], [-9.228, 5.328, 0.0], [0.0, 0.0, 45.136]], "sites_fractional": [["Si", 0.9998, 0.5028, 0.6079], ["Si", 0.1677, 0.8363, 0.6071], ["Si", 0.0083, 0.0106, 0.6107], ["Si", 0.1794, 0.3447, 0.6085], ["Si", 0.3341, 0.6737, 0.6054], ["Si", 0.3412, 0.1686, 0.6074], ["Si", 0.5055, 0.5055, 0.6058], ["Si", 0.6669, 0.8384, 0.6069], ["Si", 0.5008, 0.0002, 0.6071], ["Si", 0.6734, 0.3383, 0.605], ["Si", 0.8314, 0.6756, 0.6088], ["Si", 0.8372, 0.1738, 0.6083], ["C", 0.1637, 0.6677, 0.5929], ["C", 0.3366, 0.0031, 0.5928], ["C", 0.1749, 0.1735, 0.5949], ["C", 0.3402, 0.5075, 0.5925], ["C", 0.5025, 0.8385, 0.5922], ["C", 0.5047, 0.3369, 0.5935], ["C", 0.6673, 0.6722, 0.5924], ["C", 0.8381, 0.0065, 0.5954], ["C", 0.6691, 0.1692, 0.5935], ["C", 0.836, 0.5071, 0.5936], ["C", 0.0011, 0.8399, 0.5948], ["C", 0.0055, 0.3378, 0.5945], ["Si", 0.1653, 0.6663, 0.5513], ["Si", 0.3336, 0.0004, 0.5513], ["Si", 0.1678, 0.1673, 0.5522], ["Si", 0.3345, 0.5012, 0.5511], ["Si", 0.5004, 0.8342, 0.5509], ["Si", 0.5004, 0.3336, 0.551], ["Si", 0.6666, 0.6678, 0.5511], ["Si", 0.8347, 0.0014, 0.5523], ["Si", 0.667, 0.1667, 0.5513], ["Si", 0.8342, 0.5018, 0.5515], ["Si", 0.9998, 0.8348, 0.5524], ["Si", 0.0012, 0.334, 0.552], ["C", 0.1667, 0.5, 0.5375], ["C", 0.3333, 0.8333, 0.5375], ["C", 0.1667, 1.0, 0.5375], ["C", 0.3333, 0.3333, 0.5375], ["C", 0.5, 0.6667, 0.5375], ["C", 0.5, 0.1667, 0.5375], ["C", 0.6667, 0.5, 0.5375], ["C", 0.8333, 0.8333, 0.5375], ["C", 0.6667, 1.0, 0.5375], ["C", 0.8333, 0.3333, 0.5375], ["C", 0.0, 0.6667, 0.5375], ["C", 0.0, 0.1667, 0.5375], ["Si", 0.1667, 0.5, 0.4956], ["Si", 0.3333, 0.8333, 0.4956], ["Si", 0.1667, 1.0, 0.4956], ["Si", 0.3333, 0.3333, 0.4956], ["Si", 0.5, 0.6667, 0.4956], ["Si", 0.5, 0.1667, 0.4956], ["Si", 0.6667, 0.5, 0.4956], ["Si", 0.8333, 0.8333, 0.4956], ["Si", 0.6667, 1.0, 0.4956], ["Si", 0.8333, 0.3333, 0.4956], ["Si", 0.0, 0.6667, 0.4956], ["Si", 0.0, 0.1667, 0.4956], ["C", 0.1667, 0.6667, 0.4816], ["C", 0.3333, 0.0, 0.4816], ["C", 0.1667, 0.1667, 0.4816], ["C", 0.3333, 0.5, 0.4816], ["C", 0.5, 0.8333, 0.4816], ["C", 0.5, 0.3333, 0.4816], ["C", 0.6667, 0.6667, 0.4816], ["C", 0.8333, 0.0, 0.4816], ["C", 0.6667, 0.1667, 0.4816], ["C", 0.8333, 0.5, 0.4816], ["C", 0.0, 0.8333, 0.4816], ["C", 0.0, 0.3333, 0.4816], ["Si", 0.1667, 0.6667, 0.4398], ["Si", 0.3333, 0.0, 0.4398], ["Si", 0.1667, 0.1667, 0.4398], ["Si", 0.3333, 0.5, 0.4398], ["Si", 0.5, 0.8333, 0.4398], ["Si", 0.5, 0.3333, 0.4398], ["Si", 0.6667, 0.6667, 0.4398], ["Si", 0.8333, 0.0, 0.4398], ["Si", 0.6667, 0.1667, 0.4398], ["Si", 0.8333, 0.5, 0.4398], ["Si", 0.0, 0.8333, 0.4398], ["Si", 0.0, 0.3333, 0.4398], ["C", 1.0, 0.5, 0.426], ["C", 0.1667, 0.8333, 0.426], ["C", 0.0, 0.0, 0.426], ["C", 0.1667, 0.3333, 0.426], ["C", 0.3333, 0.6667, 0.426], ["C", 0.3333, 0.1667, 0.426], ["C", 0.5, 0.5, 0.426], ["C", 0.6667, 0.8333, 0.426], ["C", 0.5, 1.0, 0.426], ["C", 0.6667, 0.3333, 0.426], ["C", 0.8333, 0.6667, 0.426], ["C", 0.8333, 0.1667, 0.426], ["Si", 1.0, 0.5, 0.384], ["Si", 0.1667, 0.8333, 0.384], ["Si", 0.0, 0.0, 0.384], ["Si", 0.1667, 0.3333, 0.384], ["Si", 0.3333, 0.6667, 0.384], ["Si", 0.3333, 0.1667, 0.384], ["Si", 0.5, 0.5, 0.384], ["Si", 0.6667, 0.8333, 0.384], ["Si", 0.5, 1.0, 0.384], ["Si", 0.6667, 0.3333, 0.384], ["Si", 0.8333, 0.6667, 0.384], ["Si", 0.8333, 0.1667, 0.384], ["C", 0.1667, 0.6667, 0.37], ["C", 0.3333, 0.0, 0.37], ["C", 0.1667, 0.1667, 0.37], ["C", 0.3333, 0.5, 0.37], ["C", 0.5, 0.8333, 0.37], ["C", 0.5, 0.3333, 0.37], ["C", 0.6667, 0.6667, 0.37], ["C", 0.8333, 0.0, 0.37], ["C", 0.6667, 0.1667, 0.37], ["C", 0.8333, 0.5, 0.37], ["C", 0.0, 0.8333, 0.37], ["C", 0.0, 0.3333, 0.37], ["H", 0.1667, 0.6667, 0.3463], ["H", 0.3333, 0.0, 0.3463], ["H", 0.1667, 0.1667, 0.3463], ["H", 0.3333, 0.5, 0.3463], ["H", 0.5, 0.8333, 0.3463], ["H", 0.5, 0.3333, 0.3463], ["H", 0.6667, 0.6667, 0.3463], ["H", 0.8333, 0.0, 0.3463], ["H", 0.6667, 0.1667, 0.3463], ["H", 0.8333, 0.5, 0.3463], ["H", 0.0, 0.8333, 0.3463], ["H", 0.0, 0.3333, 0.3463], ["Si", 1.0, 0.5082, 0.999], ["Si", 0.1685, 0.8381, 0.0012], ["Si", 0.9984, 0.9996, 0.9994], ["Si", 0.1657, 0.3348, 0.9997], ["Si", 0.335, 0.6746, 0.9992], ["Si", 0.3304, 0.1671, 0.9984], ["Si", 0.4957, 0.4988, 0.9988], ["Si", 0.662, 0.8341, 0.9998], ["Si", 0.5082, 0.0056, 0.9998], ["Si", 0.6667, 0.3353, 0.0003], ["Si", 0.8305, 0.6687, 0.0013], ["Si", 0.8342, 0.1692, 0.0019], ["C", 0.1667, 0.6705, 0.0138], ["C", 0.3372, 0.0046, 0.0123], ["C", 0.1657, 0.1676, 0.0133], ["C", 0.331, 0.5025, 0.0128], ["C", 0.5, 0.8377, 0.0148], ["C", 0.497, 0.3325, 0.013], ["C", 0.663, 0.6657, 0.0135], ["C", 0.834, 0.0014, 0.014], ["C", 0.6692, 0.1705, 0.0149], ["C", 0.8326, 0.503, 0.0139], ["C", 0.9997, 0.8353, 0.0144], ["C", 0.0016, 0.3392, 0.0129], ["Si", 0.1667, 0.6672, 0.0557], ["Si", 0.3344, 0.0012, 0.0554], ["Si", 0.1667, 0.1669, 0.0556], ["Si", 0.3329, 0.5005, 0.0553], ["Si", 0.5001, 0.8342, 0.0559], ["Si", 0.499, 0.3329, 0.0553], ["Si", 0.6656, 0.6661, 0.0556], ["Si", 0.8334, 1.0, 0.0558], ["Si", 0.6669, 0.1668, 0.0563], ["Si", 0.8332, 0.5006, 0.0558], ["Si", 0.9997, 0.8337, 0.0561], ["Si", 0.0008, 0.3349, 0.0556], ["C", 0.1667, 0.5, 0.0696], ["C", 0.3333, 0.8333, 0.0696], ["C", 0.1667, 1.0, 0.0696], ["C", 0.3333, 0.3333, 0.0696], ["C", 0.5, 0.6667, 0.0696], ["C", 0.5, 0.1667, 0.0696], ["C", 0.6667, 0.5, 0.0696], ["C", 0.8333, 0.8333, 0.0696], ["C", 0.6667, 1.0, 0.0696], ["C", 0.8333, 0.3333, 0.0696], ["C", 0.0, 0.6667, 0.0696], ["C", 0.0, 0.1667, 0.0696], ["Si", 0.1667, 0.5, 0.1116], ["Si", 0.3333, 0.8333, 0.1116], ["Si", 0.1667, 1.0, 0.1116], ["Si", 0.3333, 0.3333, 0.1116], ["Si", 0.5, 0.6667, 0.1116], ["Si", 0.5, 0.1667, 0.1116], ["Si", 0.6667, 0.5, 0.1116], ["Si", 0.8333, 0.8333, 0.1116], ["Si", 0.6667, 1.0, 0.1116], ["Si", 0.8333, 0.3333, 0.1116], ["Si", 0.0, 0.6667, 0.1116], ["Si", 0.0, 0.1667, 0.1116], ["C", 0.1667, 0.6667, 0.1255], ["C", 0.3333, 0.0, 0.1255], ["C", 0.1667, 0.1667, 0.1255], ["C", 0.3333, 0.5, 0.1255], ["C", 0.5, 0.8333, 0.1255], ["C", 0.5, 0.3333, 0.1255], ["C", 0.6667, 0.6667, 0.1255], ["C", 0.8333, 0.0, 0.1255], ["C", 0.6667, 0.1667, 0.1255], ["C", 0.8333, 0.5, 0.1255], ["C", 0.0, 0.8333, 0.1255], ["C", 0.0, 0.3333, 0.1255], ["Si", 0.1667, 0.6667, 0.1674], ["Si", 0.3333, 0.0, 0.1674], ["Si", 0.1667, 0.1667, 0.1674], ["Si", 0.3333, 0.5, 0.1674], ["Si", 0.5, 0.8333, 0.1674], ["Si", 0.5, 0.3333, 0.1674], ["Si", 0.6667, 0.6667, 0.1674], ["Si", 0.8333, 0.0, 0.1674], ["Si", 0.6667, 0.1667, 0.1674], ["Si", 0.8333, 0.5, 0.1674], ["Si", 0.0, 0.8333, 0.1674], ["Si", 0.0, 0.3333, 0.1674], ["C", 1.0, 0.5, 0.1812], ["C", 0.1667, 0.8333, 0.1812], ["C", 0.0, 0.0, 0.1812], ["C", 0.1667, 0.3333, 0.1812], ["C", 0.3333, 0.6667, 0.1812], ["C", 0.3333, 0.1667, 0.1812], ["C", 0.5, 0.5, 0.1812], ["C", 0.6667, 0.8333, 0.1812], ["C", 0.5, 1.0, 0.1812], ["C", 0.6667, 0.3333, 0.1812], ["C", 0.8333, 0.6667, 0.1812], ["C", 0.8333, 0.1667, 0.1812], ["Si", 1.0, 0.5, 0.2231], ["Si", 0.1667, 0.8333, 0.2231], ["Si", 0.0, 0.0, 0.2231], ["Si", 0.1667, 0.3333, 0.2231], ["Si", 0.3333, 0.6667, 0.2231], ["Si", 0.3333, 0.1667, 0.2231], ["Si", 0.5, 0.5, 0.2231], ["Si", 0.6667, 0.8333, 0.2231], ["Si", 0.5, 1.0, 0.2231], ["Si", 0.6667, 0.3333, 0.2231], ["Si", 0.8333, 0.6667, 0.2231], ["Si", 0.8333, 0.1667, 0.2231], ["C", 0.1667, 0.6667, 0.2371], ["C", 0.3333, 0.0, 0.2371], ["C", 0.1667, 0.1667, 0.2371], ["C", 0.3333, 0.5, 0.2371], ["C", 0.5, 0.8333, 0.2371], ["C", 0.5, 0.3333, 0.2371], ["C", 0.6667, 0.6667, 0.2371], ["C", 0.8333, 0.0, 0.2371], ["C", 0.6667, 0.1667, 0.2371], ["C", 0.8333, 0.5, 0.2371], ["C", 0.0, 0.8333, 0.2371], ["C", 0.0, 0.3333, 0.2371], ["H", 0.1667, 0.6667, 0.2608], ["H", 0.3333, 0.0, 0.2608], ["H", 0.1667, 0.1667, 0.2608], ["H", 0.3333, 0.5, 0.2608], ["H", 0.5, 0.8333, 0.2608], ["H", 0.5, 0.3333, 0.2608], ["H", 0.6667, 0.6667, 0.2608], ["H", 0.8333, 0.0, 0.2608], ["H", 0.6667, 0.1667, 0.2608], ["H", 0.8333, 0.5, 0.2608], ["H", 0.0, 0.8333, 0.2608], ["H", 0.0, 0.3333, 0.2608], ["Al", 0.827, 0.135, 0.7073], ["O", 0.8133, 0.13, 0.7483], ["Al", 0.3712, 0.8788, 0.7309], ["O", 0.3451, 0.6994, 0.964], ["N", 0.7278, 0.2163, 0.9074], ["O", 0.8019, 0.6789, 0.6436], ["O", 0.4964, 0.0265, 0.7552], ["O", 0.4056, 0.2663, 0.8533], ["O", 0.0449, 0.6573, 0.7043], ["Al", 0.7939, 0.3354, 0.8081], ["O", 0.0622, 0.4044, 0.7385], ["O", 0.6781, 0.9845, 0.6948], ["O", 0.1841, 0.2956, 0.8035], ["Al", 0.3835, 0.8551, 0.8731], ["O", 0.2739, 0.2734, 0.6949], ["O", 0.4267, 0.5516, 0.8508], ["Al", 0.3294, 0.3332, 0.9443], ["Al", 0.5236, 0.3425, 0.66], ["Al", 0.3022, 0.2023, 0.8135], ["O", 0.3044, 0.1592, 0.9601], ["O", 0.5096, 0.281, 0.7467], ["Al", 0.0001, 0.6828, 0.9479], ["O", 0.1669, 0.5401, 0.8373], ["O", 0.7016, 0.3018, 0.8443], ["O", 0.1742, 0.0555, 0.8366], ["O", 0.3274, 0.68, 0.6408], ["Al", 0.5106, 0.7289, 0.7625], ["O", 0.4715, 0.4725, 0.9632], ["O", 0.9691, 0.3513, 0.7994], ["Al", 0.1503, 0.9833, 0.9395], ["O", 0.843, 0.6856, 0.9638], ["O", 0.1696, 0.2973, 0.8605], ["O", 0.7082, 0.1348, 0.8061], ["O", 0.6889, 0.755, 0.7519], ["Al", 0.4148, 0.3277, 0.7208], ["O", 0.0264, 0.0402, 0.6462], ["O", 0.5191, 0.4943, 0.6435], ["Al", 0.6539, 0.6823, 0.6641], ["O", 0.0226, 0.7944, 0.9181], ["O", 0.8417, 0.1788, 0.9645], ["Al", 0.0895, 0.9311, 0.7617], ["O", 0.3895, 0.9025, 0.6922], ["Si", 0.8586, 0.9818, 0.8906], ["O", 0.4526, 0.3911, 0.8019], ["Al", 0.3591, 0.6408, 0.827], ["Al", 0.3277, 0.4199, 0.7814], ["O", 0.5385, 0.0189, 0.9631], ["O", 0.4906, 0.9868, 0.6436], ["O", 0.7797, 0.577, 0.7475], ["N", 0.9659, 0.8718, 0.7288], ["Al", 0.8081, 0.8263, 0.9467], ["Al", 0.1678, 0.3448, 0.7157], ["Al", 0.6996, 0.3859, 0.732], ["Al", 0.6136, 0.0391, 0.8926], ["Al", 0.0754, 0.8629, 0.8819], ["O", 0.4873, 0.0475, 0.8672], ["Al", 0.2949, 0.4532, 0.8802], ["O", 0.2144, 0.3752, 0.6435], ["O", 0.421, 0.8092, 0.839], ["O", 0.3986, 0.7393, 0.7383], ["Al", 0.6913, 0.1937, 0.946], ["O", 0.9109, 0.2494, 0.8507], ["N", 0.8345, 0.3345, 0.6985], ["Al", 0.9891, 0.9249, 0.8293], ["O", 0.9677, 0.4803, 0.6446], ["O", 0.2039, 0.0391, 0.9007], ["O", 0.3882, 0.6027, 0.79], ["Al", 0.9228, 0.3093, 0.7625], ["O", 0.1573, 0.8452, 0.9642], ["N", 0.9391, 0.5181, 0.8717], ["O", 0.2404, 0.1029, 0.7744], ["O", 0.7831, 0.8371, 0.9095], ["Al", 0.1148, 0.1077, 0.6801], ["Al", 0.234, 0.1784, 0.873], ["Al", 0.5306, 0.8664, 0.6727], ["O", 0.8274, 0.1979, 0.6448], ["O", 0.3182, 0.3416, 0.9064], ["Al", 0.6554, 0.0469, 0.7716], ["O", 0.6799, 0.6583, 0.8055], ["Al", 0.3249, 0.9747, 0.6638], ["O", 0.1837, 0.8473, 0.6422], ["O", 0.0117, 0.1723, 0.7022], ["O", 0.6203, 0.88, 0.7855], ["Al", 0.7677, 0.8426, 0.7903], ["O", 0.9997, 0.5338, 0.9631], ["N", 0.4792, 0.8677, 0.9072], ["O", 0.9755, 0.9701, 0.8697], ["O", 0.5681, 0.3731, 0.6975], ["O", 0.3783, 0.173, 0.6449], ["N", 0.656, 0.8305, 0.9627], ["Al", 0.419, 0.1272, 0.7699], ["Si", 0.1209, 0.5926, 0.8695], ["Al", 0.3129, 0.544, 0.6642], ["O", 0.2081, 0.5475, 0.8924], ["Al", 0.984, 0.1604, 0.9468], ["O", 0.2143, 0.8853, 0.7422], ["Al", 0.4991, 0.832, 0.9446], ["O", 0.6534, 0.8319, 0.6432], ["O", 0.9501, 0.1279, 0.91], ["Al", 0.5543, 0.5164, 0.8317], ["Si", 0.7965, 0.7308, 0.7287], ["O", 0.6903, 0.5404, 0.8569], ["O", 0.7338, 0.9947, 0.8702], ["O", 0.851, 0.531, 0.8132], ["O", 0.774, 0.3441, 0.7655], ["Al", 0.7859, 0.0792, 0.8345], ["Al", 0.0935, 0.8338, 0.7093], ["O", 0.8612, 0.9843, 0.8178], ["Al", 0.0804, 0.3374, 0.8296], ["O", 0.1958, 0.9959, 0.6879], ["Al", 0.8231, 0.3204, 0.8752], ["O", 0.3233, 0.3992, 0.7426], ["O", 0.1893, 0.7722, 0.8736], ["Si", 0.8532, 0.5831, 0.8495], ["O", 0.6801, 0.3381, 0.6442], ["O", 0.1569, 0.3111, 0.9616], ["O", 0.7231, 0.6712, 0.698], ["O", 0.4479, 0.147, 0.8078], ["N", 0.9496, 0.835, 0.7905], ["O", 0.6704, 0.3238, 0.9647], ["Al", 0.034, 0.4953, 0.7063], ["O", 0.1828, 0.4848, 0.692], ["Al", 0.5121, 0.187, 0.8443], ["Al", 0.8209, 0.6361, 0.7867], ["Si", 0.8292, 0.3387, 0.6603], ["O", 0.9638, 0.7598, 0.8497], ["O", 0.485, 0.6695, 0.6802], ["N", 0.9931, 0.996, 0.9599]]}, "structure_after_r2scan": {"lattice_angstrom": [[9.228, 5.328, 0.0], [-9.228, 5.328, 0.0], [0.0, 0.0, 45.136]], "sites_fractional": [["Si", 0.9978, 0.4987, 0.6079], ["Si", 0.1661, 0.8327, 0.6068], ["Si", 0.0067, 0.0064, 0.6103], ["Si", 0.1775, 0.341, 0.6084], ["Si", 0.3328, 0.6701, 0.6056], ["Si", 0.3388, 0.1647, 0.6073], ["Si", 0.5043, 0.5014, 0.6057], ["Si", 0.6651, 0.8341, 0.6068], ["Si", 0.499, 0.9969, 0.6071], ["Si", 0.6719, 0.3348, 0.605], ["Si", 0.8306, 0.6726, 0.6086], ["Si", 0.8355, 0.1697, 0.6079], ["C", 0.1627, 0.6643, 0.5931], ["C", 0.3349, 0.9999, 0.5927], ["C", 0.1732, 0.1705, 0.5948], ["C", 0.3393, 0.5047, 0.5926], ["C", 0.501, 0.8354, 0.5923], ["C", 0.5033, 0.3332, 0.5934], ["C", 0.666, 0.6688, 0.5923], ["C", 0.8363, 0.0027, 0.5954], ["C", 0.6675, 0.1662, 0.5934], ["C", 0.8346, 0.5041, 0.5937], ["C", 0.0002, 0.8367, 0.5945], ["C", 0.0043, 0.3346, 0.5944], ["Si", 0.1649, 0.6655, 0.5514], ["Si", 0.3334, 1.0, 0.5513], ["Si", 0.1677, 0.1668, 0.5522], ["Si", 0.3346, 0.501, 0.5512], ["Si", 0.5001, 0.8336, 0.5511], ["Si", 0.5003, 0.333, 0.5511], ["Si", 0.6662, 0.6672, 0.5511], ["Si", 0.8343, 0.0006, 0.5523], ["Si", 0.6666, 0.166, 0.5513], ["Si", 0.834, 0.5014, 0.5516], ["Si", 0.9996, 0.8341, 0.5523], ["Si", 0.0011, 0.3335, 0.552], ["C", 0.1667, 0.5, 0.5375], ["C", 0.3333, 0.8333, 0.5375], ["C", 0.1667, 1.0, 0.5375], ["C", 0.3333, 0.3333, 0.5375], ["C", 0.5, 0.6667, 0.5375], ["C", 0.5, 0.1667, 0.5375], ["C", 0.6667, 0.5, 0.5375], ["C", 0.8333, 0.8333, 0.5375], ["C", 0.6667, 1.0, 0.5375], ["C", 0.8333, 0.3333, 0.5375], ["C", 0.0, 0.6667, 0.5375], ["C", 0.0, 0.1667, 0.5375], ["Si", 0.1667, 0.5, 0.4956], ["Si", 0.3333, 0.8333, 0.4956], ["Si", 0.1667, 1.0, 0.4956], ["Si", 0.3333, 0.3333, 0.4956], ["Si", 0.5, 0.6667, 0.4956], ["Si", 0.5, 0.1667, 0.4956], ["Si", 0.6667, 0.5, 0.4956], ["Si", 0.8333, 0.8333, 0.4956], ["Si", 0.6667, 1.0, 0.4956], ["Si", 0.8333, 0.3333, 0.4956], ["Si", 0.0, 0.6667, 0.4956], ["Si", 0.0, 0.1667, 0.4956], ["C", 0.1667, 0.6667, 0.4816], ["C", 0.3333, 0.0, 0.4816], ["C", 0.1667, 0.1667, 0.4816], ["C", 0.3333, 0.5, 0.4816], ["C", 0.5, 0.8333, 0.4816], ["C", 0.5, 0.3333, 0.4816], ["C", 0.6667, 0.6667, 0.4816], ["C", 0.8333, 0.0, 0.4816], ["C", 0.6667, 0.1667, 0.4816], ["C", 0.8333, 0.5, 0.4816], ["C", 0.0, 0.8333, 0.4816], ["C", 0.0, 0.3333, 0.4816], ["Si", 0.1667, 0.6667, 0.4398], ["Si", 0.3333, 0.0, 0.4398], ["Si", 0.1667, 0.1667, 0.4398], ["Si", 0.3333, 0.5, 0.4398], ["Si", 0.5, 0.8333, 0.4398], ["Si", 0.5, 0.3333, 0.4398], ["Si", 0.6667, 0.6667, 0.4398], ["Si", 0.8333, 0.0, 0.4398], ["Si", 0.6667, 0.1667, 0.4398], ["Si", 0.8333, 0.5, 0.4398], ["Si", 0.0, 0.8333, 0.4398], ["Si", 0.0, 0.3333, 0.4398], ["C", 1.0, 0.5, 0.426], ["C", 0.1667, 0.8333, 0.426], ["C", 0.0, 0.0, 0.426], ["C", 0.1667, 0.3333, 0.426], ["C", 0.3333, 0.6667, 0.426], ["C", 0.3333, 0.1667, 0.426], ["C", 0.5, 0.5, 0.426], ["C", 0.6667, 0.8333, 0.426], ["C", 0.5, 1.0, 0.426], ["C", 0.6667, 0.3333, 0.426], ["C", 0.8333, 0.6667, 0.426], ["C", 0.8333, 0.1667, 0.426], ["Si", 1.0, 0.5, 0.384], ["Si", 0.1667, 0.8333, 0.384], ["Si", 0.0, 0.0, 0.384], ["Si", 0.1667, 0.3333, 0.384], ["Si", 0.3333, 0.6667, 0.384], ["Si", 0.3333, 0.1667, 0.384], ["Si", 0.5, 0.5, 0.384], ["Si", 0.6667, 0.8333, 0.384], ["Si", 0.5, 1.0, 0.384], ["Si", 0.6667, 0.3333, 0.384], ["Si", 0.8333, 0.6667, 0.384], ["Si", 0.8333, 0.1667, 0.384], ["C", 0.1667, 0.6667, 0.37], ["C", 0.3333, 0.0, 0.37], ["C", 0.1667, 0.1667, 0.37], ["C", 0.3333, 0.5, 0.37], ["C", 0.5, 0.8333, 0.37], ["C", 0.5, 0.3333, 0.37], ["C", 0.6667, 0.6667, 0.37], ["C", 0.8333, 0.0, 0.37], ["C", 0.6667, 0.1667, 0.37], ["C", 0.8333, 0.5, 0.37], ["C", 0.0, 0.8333, 0.37], ["C", 0.0, 0.3333, 0.37], ["H", 0.1667, 0.6667, 0.3463], ["H", 0.3333, 0.0, 0.3463], ["H", 0.1667, 0.1667, 0.3463], ["H", 0.3333, 0.5, 0.3463], ["H", 0.5, 0.8333, 0.3463], ["H", 0.5, 0.3333, 0.3463], ["H", 0.6667, 0.6667, 0.3463], ["H", 0.8333, 0.0, 0.3463], ["H", 0.6667, 0.1667, 0.3463], ["H", 0.8333, 0.5, 0.3463], ["H", 0.0, 0.8333, 0.3463], ["H", 0.0, 0.3333, 0.3463], ["Si", 0.9982, 0.5039, 0.9991], ["Si", 0.1663, 0.8338, 0.0012], ["Si", 0.9967, 0.9957, 0.9994], ["Si", 0.1637, 0.3309, 0.9995], ["Si", 0.3325, 0.6702, 0.9995], ["Si", 0.3287, 0.1633, 0.9984], ["Si", 0.4937, 0.4949, 0.9986], ["Si", 0.6601, 0.8303, 0.9999], ["Si", 0.5057, 0.0015, 0.9998], ["Si", 0.6651, 0.3313, 0.9999], ["Si", 0.8286, 0.6645, 0.0016], ["Si", 0.8326, 0.1659, 0.0017], ["C", 0.165, 0.6671, 0.014], ["C", 0.3351, 0.001, 0.0123], ["C", 0.1643, 0.1644, 0.0133], ["C", 0.3293, 0.4991, 0.0128], ["C", 0.498, 0.8341, 0.0149], ["C", 0.4963, 0.3295, 0.0129], ["C", 0.6614, 0.6623, 0.0136], ["C", 0.8323, 0.9985, 0.0139], ["C", 0.6677, 0.167, 0.0148], ["C", 0.8305, 0.499, 0.0139], ["C", 0.9982, 0.832, 0.0145], ["C", 0.0, 0.3357, 0.0128], ["Si", 0.1663, 0.6666, 0.0557], ["Si", 0.3341, 0.0005, 0.0554], ["Si", 0.1663, 0.1662, 0.0555], ["Si", 0.3325, 0.4998, 0.0552], ["Si", 0.4998, 0.8337, 0.0559], ["Si", 0.499, 0.3323, 0.0552], ["Si", 0.6652, 0.6653, 0.0555], ["Si", 0.8332, 0.9995, 0.0557], ["Si", 0.6667, 0.1663, 0.0561], ["Si", 0.8327, 0.4998, 0.0557], ["Si", 0.9994, 0.8332, 0.0561], ["Si", 0.0006, 0.3344, 0.0555], ["C", 0.1667, 0.5, 0.0696], ["C", 0.3333, 0.8333, 0.0696], ["C", 0.1667, 1.0, 0.0696], ["C", 0.3333, 0.3333, 0.0696], ["C", 0.5, 0.6667, 0.0696], ["C", 0.5, 0.1667, 0.0696], ["C", 0.6667, 0.5, 0.0696], ["C", 0.8333, 0.8333, 0.0696], ["C", 0.6667, 1.0, 0.0696], ["C", 0.8333, 0.3333, 0.0696], ["C", 0.0, 0.6667, 0.0696], ["C", 0.0, 0.1667, 0.0696], ["Si", 0.1667, 0.5, 0.1116], ["Si", 0.3333, 0.8333, 0.1116], ["Si", 0.1667, 1.0, 0.1116], ["Si", 0.3333, 0.3333, 0.1116], ["Si", 0.5, 0.6667, 0.1116], ["Si", 0.5, 0.1667, 0.1116], ["Si", 0.6667, 0.5, 0.1116], ["Si", 0.8333, 0.8333, 0.1116], ["Si", 0.6667, 1.0, 0.1116], ["Si", 0.8333, 0.3333, 0.1116], ["Si", 0.0, 0.6667, 0.1116], ["Si", 0.0, 0.1667, 0.1116], ["C", 0.1667, 0.6667, 0.1255], ["C", 0.3333, 0.0, 0.1255], ["C", 0.1667, 0.1667, 0.1255], ["C", 0.3333, 0.5, 0.1255], ["C", 0.5, 0.8333, 0.1255], ["C", 0.5, 0.3333, 0.1255], ["C", 0.6667, 0.6667, 0.1255], ["C", 0.8333, 0.0, 0.1255], ["C", 0.6667, 0.1667, 0.1255], ["C", 0.8333, 0.5, 0.1255], ["C", 0.0, 0.8333, 0.1255], ["C", 0.0, 0.3333, 0.1255], ["Si", 0.1667, 0.6667, 0.1674], ["Si", 0.3333, 0.0, 0.1674], ["Si", 0.1667, 0.1667, 0.1674], ["Si", 0.3333, 0.5, 0.1674], ["Si", 0.5, 0.8333, 0.1674], ["Si", 0.5, 0.3333, 0.1674], ["Si", 0.6667, 0.6667, 0.1674], ["Si", 0.8333, 0.0, 0.1674], ["Si", 0.6667, 0.1667, 0.1674], ["Si", 0.8333, 0.5, 0.1674], ["Si", 0.0, 0.8333, 0.1674], ["Si", 0.0, 0.3333, 0.1674], ["C", 1.0, 0.5, 0.1812], ["C", 0.1667, 0.8333, 0.1812], ["C", 0.0, 0.0, 0.1812], ["C", 0.1667, 0.3333, 0.1812], ["C", 0.3333, 0.6667, 0.1812], ["C", 0.3333, 0.1667, 0.1812], ["C", 0.5, 0.5, 0.1812], ["C", 0.6667, 0.8333, 0.1812], ["C", 0.5, 1.0, 0.1812], ["C", 0.6667, 0.3333, 0.1812], ["C", 0.8333, 0.6667, 0.1812], ["C", 0.8333, 0.1667, 0.1812], ["Si", 1.0, 0.5, 0.2231], ["Si", 0.1667, 0.8333, 0.2231], ["Si", 0.0, 0.0, 0.2231], ["Si", 0.1667, 0.3333, 0.2231], ["Si", 0.3333, 0.6667, 0.2231], ["Si", 0.3333, 0.1667, 0.2231], ["Si", 0.5, 0.5, 0.2231], ["Si", 0.6667, 0.8333, 0.2231], ["Si", 0.5, 1.0, 0.2231], ["Si", 0.6667, 0.3333, 0.2231], ["Si", 0.8333, 0.6667, 0.2231], ["Si", 0.8333, 0.1667, 0.2231], ["C", 0.1667, 0.6667, 0.2371], ["C", 0.3333, 0.0, 0.2371], ["C", 0.1667, 0.1667, 0.2371], ["C", 0.3333, 0.5, 0.2371], ["C", 0.5, 0.8333, 0.2371], ["C", 0.5, 0.3333, 0.2371], ["C", 0.6667, 0.6667, 0.2371], ["C", 0.8333, 0.0, 0.2371], ["C", 0.6667, 0.1667, 0.2371], ["C", 0.8333, 0.5, 0.2371], ["C", 0.0, 0.8333, 0.2371], ["C", 0.0, 0.3333, 0.2371], ["H", 0.1667, 0.6667, 0.2608], ["H", 0.3333, 0.0, 0.2608], ["H", 0.1667, 0.1667, 0.2608], ["H", 0.3333, 0.5, 0.2608], ["H", 0.5, 0.8333, 0.2608], ["H", 0.5, 0.3333, 0.2608], ["H", 0.6667, 0.6667, 0.2608], ["H", 0.8333, 0.0, 0.2608], ["H", 0.6667, 0.1667, 0.2608], ["H", 0.8333, 0.5, 0.2608], ["H", 0.0, 0.8333, 0.2608], ["H", 0.0, 0.3333, 0.2608], ["Al", 0.8213, 0.1201, 0.7067], ["O", 0.8065, 0.1098, 0.7477], ["Al", 0.364, 0.8574, 0.7305], ["O", 0.3408, 0.6923, 0.9643], ["N", 0.7195, 0.1992, 0.9071], ["O", 0.8016, 0.6769, 0.6433], ["O", 0.49, 0.0033, 0.7549], ["O", 0.399, 0.2439, 0.8526], ["O", 0.0415, 0.6422, 0.7043], ["Al", 0.7865, 0.3126, 0.8077], ["O", 0.0546, 0.3849, 0.7384], ["O", 0.6711, 0.9727, 0.694], ["O", 0.175, 0.2716, 0.8034], ["Al", 0.3762, 0.8343, 0.8734], ["O", 0.2688, 0.2583, 0.6946], ["O", 0.4193, 0.528, 0.8504], ["Al", 0.3266, 0.3253, 0.9445], ["Al", 0.5199, 0.3344, 0.66], ["Al", 0.2925, 0.1763, 0.813], ["O", 0.3017, 0.1527, 0.9603], ["O", 0.4996, 0.2547, 0.746], ["Al", 0.9961, 0.674, 0.9482], ["O", 0.1607, 0.5186, 0.8371], ["O", 0.6937, 0.2774, 0.8437], ["O", 0.1647, 0.0324, 0.8367], ["O", 0.3264, 0.6748, 0.6412], ["Al", 0.501, 0.7043, 0.762], ["O", 0.4671, 0.4665, 0.9632], ["O", 0.9622, 0.3302, 0.7992], ["Al", 0.1458, 0.9738, 0.9394], ["O", 0.8399, 0.679, 0.9642], ["O", 0.1633, 0.2767, 0.8604], ["O", 0.702, 0.1116, 0.8056], ["O", 0.6784, 0.7283, 0.7517], ["Al", 0.4077, 0.3075, 0.7208], ["O", 0.0248, 0.0316, 0.6458], ["O", 0.5194, 0.488, 0.6434], ["Al", 0.6509, 0.6732, 0.6638], ["O", 0.0149, 0.7792, 0.918], ["O", 0.8401, 0.1734, 0.9642], ["Al", 0.08, 0.9087, 0.7618], ["O", 0.3812, 0.8837, 0.6918], ["Si", 0.8514, 0.9641, 0.8904], ["O", 0.4433, 0.3654, 0.8016], ["Al", 0.3532, 0.6191, 0.827], ["Al", 0.3193, 0.3964, 0.7816], ["O", 0.5358, 0.012, 0.9631], ["O", 0.4868, 0.981, 0.6436], ["O", 0.772, 0.5545, 0.7469], ["N", 0.958, 0.8501, 0.7288], ["Al", 0.8037, 0.8175, 0.947], ["Al", 0.1629, 0.3286, 0.7155], ["Al", 0.691, 0.3639, 0.7315], ["Al", 0.6051, 0.0211, 0.8929], ["Al", 0.0678, 0.8437, 0.8816], ["O", 0.4781, 0.026, 0.8671], ["Al", 0.2885, 0.4334, 0.8799], ["O", 0.213, 0.3704, 0.6433], ["O", 0.4133, 0.7857, 0.8397], ["O", 0.388, 0.7161, 0.7382], ["Al", 0.687, 0.1851, 0.9458], ["O", 0.9039, 0.2262, 0.8503], ["N", 0.8298, 0.3203, 0.6982], ["Al", 0.9794, 0.9009, 0.8291], ["O", 0.9641, 0.4724, 0.6446], ["O", 0.1965, 0.0226, 0.9004], ["O", 0.3801, 0.5796, 0.79], ["Al", 0.9152, 0.2883, 0.7623], ["O", 0.1527, 0.8382, 0.9643], ["N", 0.9325, 0.4957, 0.871], ["O", 0.2308, 0.0797, 0.7746], ["O", 0.7751, 0.8209, 0.9099], ["Al", 0.1102, 0.0933, 0.6799], ["Al", 0.2297, 0.1597, 0.8726], ["Al", 0.5241, 0.8531, 0.6719], ["O", 0.8244, 0.1908, 0.6443], ["O", 0.3144, 0.3264, 0.9065], ["Al", 0.6487, 0.0234, 0.7711], ["O", 0.6706, 0.6314, 0.8054], ["Al", 0.3206, 0.9624, 0.6639], ["O", 0.1801, 0.8401, 0.6419], ["O", 0.0059, 0.1565, 0.7019], ["O", 0.6116, 0.8557, 0.7849], ["Al", 0.7568, 0.8159, 0.7904], ["O", 0.9967, 0.5261, 0.9632], ["N", 0.4717, 0.8507, 0.9077], ["O", 0.9638, 0.9459, 0.8695], ["O", 0.5623, 0.3566, 0.6977], ["O", 0.3754, 0.1671, 0.6446], ["N", 0.653, 0.8239, 0.9629], ["Al", 0.4076, 0.0998, 0.7693], ["Si", 0.1143, 0.5722, 0.8692], ["Al", 0.3084, 0.5366, 0.6645], ["O", 0.2009, 0.5268, 0.8922], ["Al", 0.9801, 0.1521, 0.9462], ["O", 0.2102, 0.8694, 0.7421], ["Al", 0.4948, 0.8229, 0.9452], ["O", 0.6476, 0.8223, 0.643], ["O", 0.9445, 0.1116, 0.9095], ["Al", 0.5454, 0.4892, 0.8317], ["Si", 0.789, 0.7088, 0.7284], ["O", 0.6826, 0.5162, 0.8568], ["O", 0.7251, 0.9757, 0.8704], ["O", 0.8431, 0.508, 0.813], ["O", 0.7662, 0.3228, 0.7652], ["Al", 0.7774, 0.0558, 0.8343], ["Al", 0.0887, 0.8184, 0.7091], ["O", 0.8491, 0.9573, 0.8179], ["Al", 0.073, 0.3153, 0.8293], ["O", 0.1911, 0.9823, 0.6881], ["Al", 0.8162, 0.2982, 0.8746], ["O", 0.3155, 0.3774, 0.7429], ["O", 0.1816, 0.7518, 0.8735], ["Si", 0.8458, 0.5607, 0.8492], ["O", 0.6778, 0.3323, 0.6442], ["O", 0.1529, 0.3035, 0.9614], ["O", 0.7162, 0.6533, 0.6975], ["O", 0.4376, 0.1197, 0.8074], ["N", 0.9403, 0.8105, 0.7904], ["O", 0.6683, 0.3171, 0.9644], ["Al", 0.0294, 0.4798, 0.7068], ["O", 0.1789, 0.4712, 0.6924], ["Al", 0.5042, 0.1631, 0.8436], ["Al", 0.8125, 0.6124, 0.7863], ["Si", 0.8262, 0.3303, 0.6601], ["O", 0.9561, 0.7373, 0.8495], ["O", 0.4816, 0.6592, 0.6803], ["N", 0.9895, 0.9884, 0.9599]]}, "definitions": "The barrier for holes is the channel's valence edge less the insulator's, and that for electrons is the insulator's conduction edge less the channel's. By our own rule, the glass's valence edge passes over one filled level for every 20 anions, which in oxides usually puts it 0.2 to 0.7 eV under the highest, and with nitrogen can put it further. Its conduction edge passes over up to as many empty levels that are spread over fewer than ten atoms.", "notes_on_the_results": {"known_limit": "Against 12 measured cases on GaN and SiC, ten of this method's conduction edges were within about 0.8 eV, as often high as low. MgO's was about 3 eV too low, and that of an oxide of Al and Ti 1.5 eV too high. So a change in the barrier for electrons between insulators was no better than predicting none. "}, "run_times": ["r²SCAN and HSE06 on the channel's crystal (8 atoms): 8 s on 16 vCPUs (Intel Xeon).", "melt, quench and vibrations of the glass with PET-MAD, 6 runs (124 atoms): 2,139 to 3,249 s each on 4 vCPUs (AMD EPYC).", "r²SCAN relaxation of the glass in the DFT code, 6 runs (124 atoms): 115 to 525 s each on 16 vCPUs (AMD EPYC, Intel Xeon).", "levels of the glass in the DFT code, once with HSE06 and twice with dielectric-dependent PBE0, 6 runs (124 atoms): 134 to 297 s each on 16 vCPUs (AMD EPYC).", "melt and quench of the insulator on the channel with PET-MAD, 10 runs (296 atoms): 666 to 1,850 s each on 16 vCPUs (AMD EPYC, Intel Xeon).", "r²SCAN relaxation of the stack in the DFT code, 10 runs (392 atoms): 153 to 398 s each on 16 vCPUs (AMD EPYC, Intel Xeon)."]}